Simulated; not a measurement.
{"formula": "Y3O4Cl", "space_group": "Cmcm", "property": "relaxed structure and formation energy", "method": {"name": "r²SCAN", "program": "dft", "known_error": "On oxides and halides in our tests, it missed measured formation enthalpies by 0.07 eV per atom and volumes by 1% on average. Its competing phases and elements may have used one too. Put on one zero, their energies agreed within 0.13 meV per atom in nine of ten, but about one magnetic run in fifty ended in another state."}, "notes": ["A learned potential took the relaxation's first steps, and DFT finished it. No distortion of lower symmetry was looked for, except any that an order of spins or orbitals brings, so the crystal may be unstable against one.", "The hull is built from a list of measured and predicted phases of these elements, in the same method. Most of those were relaxed by a learned potential and then loosely by DFT, which in a few left the potential's cell as it was.", "In our tests the cohesive energies of 22 transition metals missed by 0.4 eV per atom on average, and a compound carries its elements' errors in proportion.", "A label such as Y1 counts that element's sites, in the structure's order.", "The formation energy is relative to hcp Y (ferromagnetic in r²SCAN, unlike the real metal; the moments lower that metal by about 40 meV per Y atom), O₂ molecules and Cl₂ molecules.", "Our list of phases has no other structure of this formula, so none was compared.", "The gap in r²SCAN is typically 20 to 30% too narrow, by our tests."], "structure": {"cell": {"a": 4.025, "b": 11.62, "c": 11.602}, "sites": [["Y", "4c", 0, 0.3763, 0.25], ["Y", "8f", 0, 0.3204, 0.6013], ["O", "4c", 0, 0.5611, 0.25], ["O", "4c", 0, 0.8022, 0.25], ["O", "8f", 0, 0.267, 0.0886], ["Cl", "4a", 0, 0, 0]], "relaxed_in": "r²SCAN", "before_relaxation": {"source": "a calculated one from the Materials Cloud three-dimensional crystals database, as copied in the data set Massive Atomic Diversity", "space_group": "Cmcm", "cell": {"a": 3.993, "b": 11.539, "c": 11.525}, "sites": [["Y", "4c", 0, 0.3753, 0.25], ["Y", "8f", 0, 0.3213, 0.6011], ["O", "4c", 0, 0.5603, 0.25], ["O", "4c", 0, 0.8008, 0.25], ["O", "8f", 0, 0.2666, 0.0885], ["Cl", "4a", 0, 0, 0]]}}, "values": {"formation_energy_eV_per_atom": -3.698, "energy_above_hull_meV_per_atom": 13, "cohesive_energy_eV_per_atom": 6.83, "band_gap_eV": 4.85, "gap_is_direct": true, "least_direct_gap_eV": 4.85, "density_g_per_cm3": 4.48, "volume_Å3_per_atom": 16.96, "magnetic_order": "none", "dimensions_of_bonding": 3, "is_polar": false, "nearest_neighbours_Å": {"Y–O": 2.15, "Y–Cl": 3.13}, "neighbours": {"Y1": "5 O (1 at 2.15, 2 at 2.19 and 2 at 2.26 Å)", "Y2": "5 O at 2.21 to 2.29 Å and 2 Cl at 3.13 Å", "O1": "3 Y (1 at 2.15 and 2 at 2.21 Å)", "O2": "4 Y (2 at 2.19 and 2 at 2.24 Å)", "O3": "4 Y (3 at 2.26 and 1 at 2.29 Å)", "Cl": "4 Y at 3.13 Å"}, "shortest_distances_of_other_pairs_Å": {"Y–Y": 3.45}, "lowest_mixture_of_other_formulas": [{"formula": "Y2O3", "space_group": "Ia-3", "share_of_atoms": 0.625, "formation_energy_eV_per_atom": -3.871, "structure_is_from": "the Materials Project"}, {"formula": "YOCl", "space_group": "R-3m", "share_of_atoms": 0.375, "formation_energy_eV_per_atom": -3.442, "structure_is_from": "the Materials Project"}], "energy_above_that_mixture_meV_per_atom": 13}, "notes_on_the_results": {"notes": ["Through its 5 O, Y1 shares edges with 4 Y, and corners with 6 Y (Y–O–Y 129 to 134°). Through its 5 O and 2 Cl, Y2 shares edges with 8 Y, and corners with 4 Y.", "The relaxed crystal is itself among the listed phases, one built by analogy with a form of Y₃O₄Br.", "No moments survive from a start with parallel spins.", "The band gap is direct, at Γ."]}, "run_times": {"relaxation_and_ground_state": ["r²SCAN single point, 2 runs (16 atoms): 12 s (40 k-points, spin-polarised) and 14 s (180 k-points) on 4 vCPUs (AMD EPYC).", "r²SCAN relaxation (16 atoms, 40 k-points, 5 steps): 14 s on 4 vCPUs (AMD EPYC).", "r²SCAN single point with band energies (16 atoms, 40 k-points, bands at 56 k-points): 8 s on 16 vCPUs (AMD EPYC).", "r²SCAN single point with band energies (16 atoms, 40 k-points, bands at 4 k-points): 10 s on 4 vCPUs (AMD EPYC).", "Together these used 5.5 vCPU-minutes."]}}